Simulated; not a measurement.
{"formula": "Ga4SnSb2Se", "space_group": "I-42m", "property": "point defect", "of": {"defect": "Sb on Se's site"}, "method": {"name": "DD-RSH-CAM supercell at one k-point, with the atoms held where r²SCAN+rVV10 left them after a search in PBEsol, and corrected for its size", "program": "VASP 6.6.1, with our DFT code for the band gap and the permittivities, and pydefect 0.10.1 for the correction", "known_error": "This sort of defect wasn't checked systematically, but donors' levels deeper than 0.1 eV were 0.4 eV from measured ones on average, and anion vacancies' 0.2 eV."}, "notes": ["Those differ slightly, which adds to the error of any difference between the runs, and can by itself fail a check.", "Charges from +1 to −1 were calculated, in a supercell of 48 atoms whose images lie 11.3 Å apart. There, at one mean-value k-point, away from Γ, VASP relaxed eight defect structures with PBEsol, and then, with r²SCAN+rVV10, the best at each charge that the defect held. A relaxation stops, often at its first step in the second functional, once it is predicted to gain under 4 meV more in the first or 8 meV in the second, and that gain is counted. One that runs out of steps may have up to 50 meV left. The size correction (after Kumagai and Oba) uses a static permittivity of 16.0 to 17.5 by axis, from our DFT code's perturbation theory with r²SCAN. That functional gives this crystal a direct gap of only 0.35 eV, so the permittivity is a rough one, from a coarse k-mesh that avoids the points of high symmetry.", "Only the nearest neighbours are listed, so longer bonds may be left out.", "The remaining notes are on the crystal's structure and ground state.", "The ground state's two gaps alone don't show whether spin–orbit coupling has inverted the bands.", "With spin–orbit coupling a gap in r²SCAN+rVV10 is usually too narrow, unless the bands are inverted, so it needn't be nearer the real one than the gap without."], "caution": "Some of these results are doubtful; see the notes after them.", "structure": {"cell": {"a": 6.032, "c": 12.081}, "sites": [["Ga", "8i", 0.2473, 0.2473, 0.3778], ["Sn", "2a", 0, 0, 0], ["Sb", "4d", 0, 0.5, 0.25], ["Se", "2b", 0, 0, 0.5]], "relaxed_in": "r²SCAN+rVV10", "starting_structure": "a calculated one from the Alexandria database"}, "values": {"host_band_gap_eV": 0.75, "stable_charges": [0, -1], "transition_levels": [{"charges": "0/-1", "above_valence_band_eV": null, "below_conduction_band_eV": null}]}, "ground_state": {"method": "r²SCAN+rVV10", "program": "our DFT code", "energy_above_hull_meV_per_atom": 47, "magnetic_order": "none"}, "notes_on_the_results": {"notes": ["VASP then ran DD-RSH-CAM on three of the defect's structures and on the perfect cell, with the atoms held. Those are the states that were stable in r²SCAN or might become so, and the hybrid hasn't tested any other charge. The valence-band top is the perfect cell's highest level, moved by r²SCAN's step from its k-point to the true top, and the gap of 0.7 eV is DD-RSH-CAM's by our DFT code. These values leave out spin–orbit coupling, which narrows the ground state's gap by 0.12 eV. DD-RSH-CAM's share of exact exchange falls from 100% at short range to 6% at long range, which is the inverse of the crystal's electronic permittivity, and is half way between at 0.4 Å.", "A carrier is widely spread in the hybrid. In so small a cell its exchange with itself and the size correction then make its level too deep, so that isn't settled. In our tests such acceptors came out 0.15 to 0.35 eV deeper than measured.", "As the Fermi level rises through the gap, the defect's charge goes from 0 to −1. (0/−1) isn't settled, and came out 0.06 eV above the valence-band top and 0.68 eV below the conduction-band bottom. No positive state was found to be stable in the gap (though the crossing (+1/0) lies only 0.11 eV inside the valence band).", "Counting from the valence-band top, the study from r²SCAN+rVV10's energies, in HSE06's gap of 0.7 eV, has (0/−1) shallow, about 0.019 eV from the valence-band top by a hydrogen-like model.", "At a charge of −1, it has 4 Ga at 2.62 Å, where Se had 4 Ga at 2.57 Å. At a charge of 0, with one unpaired electron and 43% of the atoms' spin on two Sn, one Sb and two Ga, it has 4 Ga at 2.63 Å, where Se had 4 Ga at 2.57 Å.", "At a charge of 0 a carrier has a wide orbital, which in so small a cell gains up to 0.12 eV too much by exchange with itself, so it may be bound that much less.", "The remaining notes are on the crystal's structure and ground state.", "In r²SCAN+rVV10, a gap as narrow as this crystal's is often half the real one, or less."]}, "run_times": {"this_property": ["Our DFT code, r²SCAN DFPT permittivity and Born charges with their ground state (8 atoms, 200 k-points, further k-points of its own for the field's response): 15 min on 4 vCPUs (AMD EPYC 7R43).", "Our DFT code, RPA@r²SCAN dielectric matrix at one q-point with its ground state (8 atoms, 4 k-points, 917 empty bands, 150 eV screening cutoff): 17 s on 16 vCPUs (AMD EPYC).", "Our DFT code, DD-RSH-CAM single point (8 atoms, 75 k-points): 34 s on 16 vCPUs (AMD EPYC).", "Our DFT code, DD-RSH-CAM's screened stand-in single point with band energies (8 atoms, 75 k-points, bands at 2 k-points): 46 s on 16 vCPUs (AMD EPYC).", "Our DFT code, r²SCAN single point, 2 runs (8 atoms): 7 s (75 k-points) and 12 s (200 k-points) on 4 vCPUs (AMD EPYC).", "Our DFT code, r²SCAN single point with band energies, 4 runs (8 atoms, 5×5×5 k-mesh): from 6 s (bands at 4 k-points) to 19 s (bands at 70 k-points) on 4 vCPUs, summing to 44 s.", "Our DFT code, HSE06 single point with band energies (8 atoms, 75 k-points, bands at 2 k-points): 41 s on 16 vCPUs (AMD EPYC).", "Our DFT code, r²SCAN DFPT permittivity and Born charges with their ground state (8 atoms, 75 k-points): 9.6 min on 4 vCPUs (AMD EPYC 9R45).", "Our DFT code, r²SCAN DFPT Γ-point phonons with their ground state (8 atoms, 75 k-points): 12 min on 16 vCPUs (AMD EPYC).", "pydefect, finite-size charge corrections, 10 runs: 2 to 3 s each on 4 vCPUs, summing to 22 s.", "Its runs, timed or not, include those on the perfect crystal, and the semilocal search for the defect's structures."]}}